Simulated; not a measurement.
{"formula": "Y2In3UTe6", "space_group": "C2/m", "property": "band gap", "method": {"name": "HSE06, without phonons or spin–orbit coupling", "program": "dft", "known_error": "We have no test on such magnets, and in our tests on four magnetic dioxides of actinides HSE06 missed the measured gap by 0.3 eV on average."}, "notes": ["Whether the gap is direct is judged in the zone of the magnetic cell, which is twice as large as the crystal's primitive cell and folds its bands.", "Spin–orbit coupling, which is left out, splits the 5f bands of uranium, and may change this gap markedly.", "HSE06 with spin–orbit coupling isn't set up here for magnets.", "The remaining notes are on the crystal's structure and ground state.", "A partly filled 5f shell has several states in r²SCAN, and a calculation can end in one that is up to 0.1 eV per atom above the lowest, with another gap and another ranking of the magnetic orders.", "The ground state's moments on uranium are the spins alone, without the orbital moments that spin–orbit coupling brings. The real moments on uranium, and their order, may be quite different, or they may vanish.", "The ground state's band edges weren't searched for again with spin–orbit coupling, so its gap with that may be too wide. The ground state's two gaps alone don't show whether spin–orbit coupling has inverted the bands.", "r²SCAN+rVV10 can choose the wrong magnetic order, or give one to a crystal that really has none."], "structure": {"cell": {"a": 7.638, "b": 13.223, "c": 8.432, "beta": 107.57}, "sites": [["Y", "4g", 0, 0.167, 0], ["In", "2c", 0, 0, 0.5], ["In", "4h", 0, 0.3352, 0.5], ["U", "2b", 0, 0.5, 0], ["Te", "4i", 0.2341, 0, 0.2219], ["Te", "8j", 0.2446, 0.3302, 0.2241]], "relaxed_in": "r²SCAN+rVV10", "starting_structure": "a calculated one from the Alexandria database"}, "values": {"band_gap_eV": 0.38, "gap_type": "direct", "least_direct_gap_eV": 0.38, "band_gap_with_spin_orbit_eV": null}, "ground_state": {"method": "r²SCAN+rVV10", "program": "dft", "energy_above_hull_meV_per_atom": 36, "band_gap_eV": 0.24, "band_gap_with_spin_orbit_eV": 0.15, "magnetic_order": "antiferromagnetic"}, "run_times": {"this_property": ["HSE06 single point with band energies, 4 runs (24 atoms, 12 k-points, spin-polarised): from 47 min (bands at 5 k-points) to 2.3 h (bands at 7 k-points) on 32 vCPUs (Intel Xeon), summing to 6.6 h.", "PBEsol+U single point, 2 runs (24 atoms, 4 k-points, spin-polarised): 47 s to 9.4 min each on 4 vCPUs (Intel Xeon).", "PBEsol+U search for the lowest filling of the orbitals (24 atoms, 4 k-points, spin-polarised, light settings): 9.7 min on 4 vCPUs (Intel Xeon).", "Together these used 211 vCPU-hours."]}}